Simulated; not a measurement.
{"formula": "Cu2MgSiS4", "space_group": "I-42m", "property": "effective masses", "method": {"name": "r²SCAN without spin–orbit coupling or phonons, as the bare bands' conductivity masses, averaged over each edge's carriers at 300 K", "program": "The DFT code and BoltzTraP2 26.3.1", "known_error": "In our tests against HSE06 with spin–orbit coupling, r²SCAN's mean masses were 8% off for the electrons of 12 semiconductors and 13% off for the holes of nine, which were mostly too light."}, "notes": ["A carrier's mass is the harmonic mean over directions.", "The distance to the next band is the least at one k-point, among the states within 0.1 eV of the edge.", "Spin–orbit coupling splits a degenerate valence top, and can make the holes' density-of-states mass lighter.", "The remaining notes are on the crystal's structure and ground state.", "r²SCAN puts Cu's and Ag's filled d levels too high, so such a compound's gap is typically 0.6 to 1.1 eV too narrow, and can close."], "values": {"electron_mass_mₑ": 0.3, "electron_masses_by_direction_mₑ": {"in the ab plane": 0.27, "along c": 0.38}, "electron_density_of_states_mass_mₑ": 0.29, "effective_density_of_conduction_states_at_300_K_per_cm3": 3.9e+18, "conduction_bottom_at": "Γ", "distance_to_the_next_conduction_band_eV": 0.17, "hole_mass_mₑ": 1.3, "hole_masses_by_direction_mₑ": {"in the ab plane": 1.2, "along c": 1.3}, "hole_density_of_states_mass_mₑ": 2.1, "effective_density_of_valence_states_at_300_K_per_cm3": 7.8e+19, "valence_top_at": "Γ", "distance_to_the_next_valence_band_eV": 0.0}, "structure": {"cell": {"a": 5.391, "c": 10.228}, "sites": [["Cu", "4d", 0, 0.5, 0.25], ["Mg", "2a", 0, 0, 0], ["Si", "2b", 0, 0, 0.5], ["S", "8i", 0.2249, 0.2249, 0.3742]], "relaxed_in": "r²SCAN", "starting_structure": "a calculated one from the Open Quantum Materials Database"}, "ground_state": {"method": "r²SCAN", "program": "dft", "energy_above_hull_meV_per_atom": 3, "magnetic_order": "none"}, "notes_on_the_results": {"notes": ["Two bands meet at the valence top."]}, "run_times": {"this_property": ["r²SCAN single point with band energies, 3 runs (8 atoms, 75 k-points): from 7 s (bands at 24 k-points) to 21 s (bands at 191 k-points) on 4 vCPUs (AMD EPYC), summing to 37 s.", "r²SCAN single point with band energies, 3 runs (8 atoms, 75 k-points): from 6 s (bands at 320 k-points) to 10 s (bands at 231 k-points) on 16 vCPUs (AMD EPYC), summing to 24 s.", "BoltzTraP2, band interpolation and Boltzmann transport (8 atoms, 5 bands, 468 irreducible k-points): 20 s on 4 vCPUs (AMD EPYC).", "Together these used 10 vCPU-minutes."]}}